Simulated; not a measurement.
{"formula": "Ca2YAg2Al7", "space_group": "R-3m", "property": "optical response and colour of a metal", "method": {"name": "r²SCAN", "program": "dft", "known_error": "In our tests on 21 metals, its reflectance near 633 nm missed the measured one by 4 percentage points in the median, but by 19 to 28 in copper, TiN and AuAl₂, and in an earlier test by 38 in VN."}, "notes": ["The spectrum is that of independent particles, without local fields or spin–orbit coupling. The free electrons' damping isn't calculated, but taken as 0.1 eV. The transitions between bands are smeared by 0.1 eV, and their lifetimes, which would smooth peaks and dips, are left out.", "A reflectance is a flat surface's at normal incidence, and the colour is that of its mirror reflection in daylight. They and ε are means over polarisations. The film is free-standing and has that mean ε, and the sunlight is AM1.5G. The sphere is far smaller than the wavelength, and a value for a range is a mean over photon energy.", "The lowest plasmon is taken as the first energy at which ε₁ rises through zero with an ε₂ under 2, or under 5 if that zero is sharp. The strongest peak of energy loss can lie far higher. Over 8 eV ε₁ often grazes zero, so the plasmon can be many eV wide, and another zero could have counted. Its energy hasn't been tested against measurement."], "values": {"unscreened_plasma_energy_of_free_electrons_eV": 4.39, "least_unscreened_plasma_energy_over_polarisations_eV": 3.44, "polarisation_of_plasmon_and_onset": "across c", "lowest_plasmon_eV": 13.08, "interband_onset_eV": null, "reflectance_percent": {"450 nm": 62, "550 nm": 58, "633 nm": 57, "650 nm": 57}, "permittivity_at_633_nm": {"ε1": -0.87, "ε2": 24}, "interband_ε2": {"0.5 eV": 78, "0.75 eV": 40, "1 eV": 27, "1.25 eV": 25, "1.5 eV": 24, "2 eV": 23, "3 eV": 16, "5 eV": 5.1}, "plasmonic_quality_−ε1/ε2_at_633_nm": 0.04, "colour_CIELAB": {"L*": 81, "a*": -1, "b*": -3, "C*": 3}, "sunlight_absorbed_by_an_opaque_piece_percent": 38, "daylight_through_a_10_nm_film_percent": 18, "width_of_hyperbolic_range_eV": 0.0, "absorption_of_a_small_sphere_in_water_um2_per_um3": {"400 to 700 nm": 13, "700 to 1350 nm": 5.4}, "mean_interband_ε2_from_800_to_2500_nm": 34}, "structure": {"cell": {"a": 5.566, "c": 26.633}, "sites": [["Ca", "6c", 0, 0, 0.1429], ["Y", "3a", 0, 0, 0], ["Ag", "6c", 0, 0, 0.3355], ["Al", "3b", 0, 0, 0.5], ["Al", "18h", 0.1639, 0.8361, 0.2516]], "relaxed_in": "r²SCAN", "starting_structure": "a calculated one from the Open Quantum Materials Database"}, "ground_state": {"method": "r²SCAN", "program": "dft", "energy_above_hull_meV_per_atom": 38, "magnetic_order": "none"}, "notes_on_the_results": {"notes": ["The free electrons' plasma energy is 4.39 eV (4.8 across c and 3.4 along c). The plasmon is given for light polarised across c, where the crystal conducts best. That polarisation's ε₁ first rises through zero at 1.61 eV, but with an ε₂ of 24 that is too damped to count as a plasmon. The lowest zero that is sharp, or has little loss, is the plasmon at 13.08 eV.", "For light polarised across c, the ε₂ of the transitions between bands is already over 1 at 0.3 eV, the lowest energy that is looked at, so no onset is given. A clear window, in which it stays under 1 just above the plasmon, is looked for only where the plasmon lies under 5 eV.", "At 633 nm, depending on the polarisation, it reflects 56% across c and 59% along c, a contrast of 2 points by the unrounded values.", "The absorption of a small sphere of it in water has no strong, clear peak between 0.5 and 5 eV, but rises to 91 μm² per μm³ by 5 eV. The sphere's plasmon needs ε₁ near −3.5 and a small ε₂.", "From 1.36 eV to 1.60 eV, ε₁ is negative for one polarisation and positive for another, and that is the widest of several such stretches. But to count as hyperbolic it has to be larger in size than ε₂ in both, and no such range is 0.05 eV wide. Within that stretch it comes nearest at 1.40 eV, where ε is −2.0 + 23i across c and 2.0 + 26i along c."]}, "run_times": {"this_property": ["r²SCAN single point with independent-particle optics (12 atoms, 256 k-points, 131 bands, k·p interpolation between the k-points): 75 s on 4 vCPUs (AMD EPYC)."]}}